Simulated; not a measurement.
{"formula": "Bi3Mn2O7", "space_group": "P2_1", "property": "effective masses", "method": {"name": "r²SCAN+U without spin–orbit coupling or phonons, as the bare bands' conductivity masses, averaged over each edge's carriers at 300 K", "program": "The DFT code and BoltzTraP2 26.3.1"}, "notes": ["A carrier's mass is the harmonic mean over directions.", "The distance to the next band is the least at one k-point, among the states within 0.1 eV of the edge.", "Spin–orbit coupling on its heavy atoms can change the masses markedly.", "The moments are held in their order, which a real crystal may have lost at 300 K. Another order, even of nearly the same energy, can halve or double a heavy mass.", "Values are capped at 50 mₑ. A heavier mass is only rough, and the interpolation's noise can make it far too light.", "These masses can depend strongly on the U, and with the same U two codes differed by a quarter in one of our tests. Real carriers in such a crystal may hop as small polarons, which are left out.", "Coordinates of k are in the reciprocal axes of the conventional cell.", "The remaining notes are on the crystal's structure and ground state.", "In our tests on oxides, the gap in r²SCAN with a U missed measured ones by 0.5 eV on average, and was about as often too wide as too narrow.", "r²SCAN+U can choose the wrong magnetic order, or give one to a crystal that really has none."], "caution": "Some of these results are doubtful; see the notes after them.", "structure": {"cell": {"a": 5.644, "b": 6.008, "c": 10.722, "beta": 105.64}, "sites": [["Bi", "2a", 0.0195, 0, 0.1479], ["Bi", "2a", 0.257, 0.111, 0.5364], ["Bi", "2a", 0.489, 0.0702, 0.8819], ["Mn", "2a", 0.1554, 0.4833, 0.3038], ["Mn", "2a", 0.3827, 0.5507, 0.7002], ["O", "2a", -0.1333, 0.1705, 0.9652], ["O", "2a", 0.0755, 0.7445, 0.6996], ["O", "2a", 0.0727, 0.2099, 0.6771], ["O", "2a", 0.3082, 0.4515, 0.5065], ["O", "2a", 0.3414, 0.2795, 0.2288], ["O", "2a", 0.3886, 0.4342, 0.8904], ["O", "2a", 0.4181, 0.6977, 0.2972]], "relaxed_in": "r²SCAN+U (U = 1.7 eV on Mn)", "starting_structure": "a calculated one from the Materials Project"}, "values": {"electron_mass_mₑ": 1.3, "electron_masses_by_direction_mₑ": {"along b": 0.82, "along a": 0.88, "normal to the ab plane": "over 50"}, "electron_density_of_states_mass_mₑ": 2.1, "effective_density_of_conduction_states_at_300_K_per_cm3": 7.4e+19, "conduction_bottom_at": "zone-boundary point k = (0.5, 0.5, −0.5)", "distance_to_the_next_conduction_band_of_its_spin_eV": 1.01, "hole_mass_mₑ": 3.6, "hole_masses_by_direction_mₑ": {"along b": 2.1, "along a": 3.1, "normal to the ab plane": 48}, "hole_density_of_states_mass_mₑ": 11, "effective_density_of_valence_states_at_300_K_per_cm3": 9.4e+20, "valence_top_at": "near k = (0.36, 0.14, 0.04)", "distance_to_the_next_valence_band_of_its_spin_eV": 0.05}, "ground_state": {"method": "r²SCAN+U", "program": "dft", "energy_above_hull_meV_per_atom": 59, "magnetic_order": "antiferromagnetic"}, "notes_on_the_results": {"notes": ["Electrons, whose edge lies at the zone-boundary point k = (0.5, 0.5, −0.5): 0.82 mₑ along b, 0.88 along a and 88 normal to the ab plane, with a harmonic mean of 1.27. Their density-of-states mass, with all bands and valleys, is 2.06 mₑ. At the edge's own wavevector, the next band of its spin lies 1.08 eV higher. Among the states within 0.1 eV of the edge, that vertical distance falls to about 1.01 eV.", "HSE06 puts the valence top at zone-boundary point k = (0, 0.5, 0), so the holes' masses may differ from these.", "The remaining notes are on the crystal's structure and ground state.", "The crystal's relaxation moved far from the starting structure.", "In rougher runs, whose k-points may differ, another magnetic order lies only 1.8 meV per Mn below the one that is given, and has a gap in r²SCAN+U that is about 0.4 eV wider."], "on_the_method": {"known_error": "We have no test on magnets or on bands as narrow as its holes', whose masses depend strongly on the functional and the U, and whose real carriers often hop as small polarons."}}, "run_times": {"this_property": ["r²SCAN+U single point with band energies, 6 runs (24 atoms, 108 k-points, spin-polarised): from 53 s (bands at 1 k-point) to 4.2 min (bands at 320 k-points) on 16 vCPUs (AMD EPYC), summing to 16 min.", "BoltzTraP2, band interpolation and Boltzmann transport (24 atoms, 8 bands, 601 irreducible k-points): 10 s on 4 vCPUs (AMD EPYC).", "Together these used 4.3 vCPU-hours."]}}